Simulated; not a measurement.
{"formula": "MoPd3Pt12", "space_group": "P4/mmm", "property": "plasma frequency and Fermi velocity", "method": {"name": "r²SCAN", "program": "The DFT code and BoltzTraP2 26.3.1", "known_error": "In our tests on 28 metals, its plasma frequencies missed the measured ones by 13% in the median and were mostly too high, most of all in the magnets Fe and FeSn, at 1.7 and 2.6 times the measured."}, "notes": ["BoltzTraP2 interpolated the bands from 10008 irreducible k-points. The sums over the Fermi surface are at 300 K, without spin–orbit coupling. The plasma frequency is Drude's, unscreened. All electrons are taken to have one mean free path λ, which isn't calculated. Correlations that make electrons heavier are left out.", "These are the figures of the magnetic order that is given, and can change much with that order."], "caution": "The crystal's structure or ground state is in some doubt; see the notes after the results.", "values": {"plasma_frequency_eV": 4.2, "rms_fermi_velocity_1e5_m_per_s": 2.73, "resistivity_times_mean_free_path_1e-16_ohm_m2": 9.11, "lowest_plasma_frequency_eV": 2.63, "highest_plasma_frequency_eV": 4.8, "resistivity_times_mean_free_path_along_best_axis_1e-16_ohm_m2": 7.33, "resistivity_times_mean_free_path_along_worst_axis_1e-16_ohm_m2": 17.7, "spin_polarisation_of_current_percent": -1}, "structure": {"cell": {"a": 3.926, "c": 15.742}, "sites": [["Mo", "1a", 0, 0, 0], ["Pd", "1b", 0, 0, 0.5], ["Pd", "2g", 0, 0, 0.2498], ["Pt", "1c", 0.5, 0.5, 0], ["Pt", "1d", 0.5, 0.5, 0.5], ["Pt", "2h", 0.5, 0.5, 0.2492], ["Pt", "4i", 0, 0.5, 0.1213], ["Pt", "4i", 0, 0.5, 0.3753]], "relaxed_in": "r²SCAN", "starting_structure": "a calculated one from the Alexandria database"}, "ground_state": {"method": "r²SCAN", "program": "dft", "energy_above_hull_meV_per_atom": 17, "magnetic_order": "ferrimagnetic", "kind_of_order_is_decided_in_this_method": false}, "notes_on_the_results": {"notes": ["The plasma frequency is 4.80 eV in the ab plane and 2.63 along c, with a root mean square of 4.20.", "The resistivity times λ is 7.33 × 10⁻¹⁶ Ω m² in the ab plane and 17.7 along c, with a harmonic mean of 9.11.", "The mean plasma frequency is 2.95 eV for the majority spin and 2.99 eV for the minority spin, which add in squares. In these sums the two spins have 0.56 and 0.81 states per eV and atom, with root-mean-square velocities of 3.00 and 2.53 × 10⁵ m/s. With one relaxation time, the current's spin polarisation is 1%, in favour of the minority spin.", "The remaining notes are on the crystal's structure and ground state.", "The magnetic order is undecided, since the lowest states are too close to rank with confidence. DFT often gives a metal weak moments that the real one lacks, so this one's may not be real.", "The moments vanish in a run with spin–orbit coupling, so the magnetic order that is given may exist only without it."]}, "run_times": {"this_property": ["r²SCAN single point with band energies, 71 runs (16 atoms, 1,152 k-points, spin-polarised): from 49 s (bands at 44 k-points) to 5.6 min (bands at 286 k-points) on 16 vCPUs, summing to 2.6 h.", "BoltzTraP2, band interpolation and Boltzmann transport, 5 runs (16 atoms, 38 bands): from 6 s (44 irreducible k-points) to 23 s (1,377 irreducible k-points) on 4 vCPUs (AMD EPYC), summing to 54 s.", "BoltzTraP2, band interpolation and Boltzmann transport, 2 runs (16 atoms, 38 bands): 96 s (3,780 irreducible k-points) and 9.4 min (10,008 irreducible k-points) on 32 vCPUs (AMD EPYC).", "Together these used 48 vCPU-hours."]}}